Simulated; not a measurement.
{"formula": "Sc3In", "space_group": "P6_3/mmc", "property": "the elastic constants, and the bulk, shear and Young's moduli, in a hybrid", "method": {"name": "small strains in a hybrid, starting from the crystal as relaxed in HSEsol", "program": "dft", "run_in": "HSEsol", "in_general": "The crystal is strained slightly along each independent direction, in the hybrid that relaxed it and its own magnetic order. Each cell's atoms are relaxed on a coarse k-mesh, and r²SCAN's change of stress on a fine one corrects for that, except in a magnetic or correlated insulator, or where a strain nearly closes r²SCAN's gap. The moduli are Hill's means at 0 K. The DFT code relaxes the crystal and each strained cell's atoms, and gives the stresses. Our own scripts combine them and fit the constants.", "caveats": ["Those differ slightly, which adds to the error of any difference between the runs, and can by itself fail a check."]}, "caution": "Some of these results are doubtful; see the notes after them.", "values": {"bulk_modulus_in_GPa": 72, "shear_modulus_in_GPa": 48, "Young's_modulus_in_GPa": 117}, "structure": {"cell": {"a": 6.336, "c": 5.187}, "sites": [["Sc", "6h", 0.8306, 0.6612, 0.25], ["In", "2c", "1/3", "2/3", 0.25]], "relaxed_in": "HSEsol", "starting_structure": "a measured one from the Crystallography Open Database"}, "notes_on_the_results": {"notes": ["The DFT code strained the relaxed crystal in HSEsol. Its largest moment is 0.40 μB. Its stresses are corrected for a coarse k-mesh by runs of r²SCAN. r²SCAN has next to no gap there, so that correction is rough. HSE06 is poor for d metals. In a magnetic alloy or element, HSEsol has several states of the d orbitals, and one of lower symmetry may lie below this one. In our tests in HSE06 one did in four of eight such metals, by 0.04 to 0.21 eV per atom.", "Elastic constants in GPa (atoms relaxed under strains of about 2%, x along a and y in the plane of a and b): C₁₁ = 132, C₁₂ = 48.8, C₁₃ = 36.4, C₃₃ = 146, C₄₄ = 51.2.", "A polycrystal, by Hill's mean: bulk modulus 72.5 GPa, shear modulus 47.7 GPa, Young's modulus 117 GPa, Poisson's ratio 0.23.", "With 150 k-points on the coarse mesh in place of 80, the bulk and shear moduli are 72.4 and 47.8 GPa, and single strains' stiffnesses move by up to 1%.", "Held at the hybrid's lattice and not its own, and with its atoms relaxed, r²SCAN gives a bulk modulus of 74.6 GPa and a shear modulus of 45.7 GPa."], "on_the_method": {"caveats": ["The DFT code strained the relaxed crystal in HSEsol. Its largest moment is 0.40 μB. Its stresses are corrected for a coarse k-mesh by runs of r²SCAN.", "With 150 k-points on the coarse mesh in place of 80, the bulk and shear moduli are 72.4 and 47.8 GPa, and single strains' stiffnesses move by up to 1%.", "r²SCAN has next to no gap there, so that correction is rough. HSE06 is poor for d metals. In a magnetic alloy or element, HSEsol has several states of the d orbitals, and one of lower symmetry may lie below this one. In our tests in HSE06 one did in four of eight such metals, by 0.04 to 0.21 eV per atom."]}}, "run_times": {"this_calculation": ["r²SCAN relaxation in a fixed cell for the elastic constants, 5 runs (8 atoms, 1,573 k-points, spin-polarised): from 35 s (3 steps) to 5.8 min (4 steps) on 16 vCPUs, summing to 13 min.", "HSEsol relaxation in a fixed cell for the elastic constants, 5 runs (8 atoms, 80 k-points, spin-polarised): from 2.0 min (3 steps) to 6.8 min (5 steps) on 16 vCPUs, summing to 22 min.", "r²SCAN single point for the elastic constants, 9 runs (8 atoms, spin-polarised): from 6 s (80 k-points) to 15 s (150 k-points) on 4 vCPUs (AMD EPYC), summing to 90 s.", "r²SCAN single point for the elastic constants, 5 runs (8 atoms, 1,573 k-points, spin-polarised): 17 s to 3.0 min each on 16 vCPUs, summing to 5.0 min.", "HSEsol single point for the elastic constants, 4 runs (8 atoms, 150 k-points, spin-polarised): 3.2 to 6.5 min each on 16 vCPUs, summing to 19 min.", "Together these used 16 vCPU-hours."]}}